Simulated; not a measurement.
{"property": "formation energy and charge levels of a defect in a 2D semiconductor or insulator", "host": "monolayer arsenene (buckled honeycomb)", "formula": "As", "defect": "Si on a site of As", "symbol": "Si_As", "series": ["Atoms on a site of As, in monolayer arsenene, with what is put in changing", "Monolayers with Si on the site of an atom, with the host changing"], "method": "Plane-wave PAW DFT in our DFT code, on a free-standing monolayer that repeats only in its plane, with no symmetry and no vibrations. r²SCAN+rVV10 made 59 rough relaxations in a cell of 32 sites at one k-point, from different sites, remade bonds, random moves and net spins, and from the lowest neutral shapes among 120 relaxations in a learned potential. The search had no starts from the learned potential PET-MAD. In 3,051 other cases its starts gave a neutral form over 0.1 eV (4% of a typical gap) below the other first starts' in 1.0%, and such a form of another defect in 2.4%. That test covered only neutral states. r²SCAN+rVV10 relaxed the lowest few at each charge in the main cell of 72 sites at Γ, and HSE06, which has no dispersion here, relaxed the lowest few of those, and each charge's shape at the next. r²SCAN+rVV10 also tried HSE06's lowest. rev-vdW-DF2 relaxed only r²SCAN+rVV10's lowest, or failing that HSE06's. Each of these three functionals has its own lattice, which is held. Forces were brought under 0.025 eV/Å. The charges from −2 to +2 were tried. The screened hybrid is a single point on HSE06's structure. It is r²SCAN with a share of exact exchange that follows the sheet's calculated screening, from 8% at short range to 100% at long range. Spin–orbit coupling is only in the values that name it, which are single points with any moment along the normal. Each listed charge's lowest state in the main cell was tested by our DFT code's search for lower electronic states. A charged cell is corrected to a lone defect by our own form of the dielectric-slab correction (after Komsa and others, Phys. Rev. X 4, 031044), with r²SCAN+rVV10's static polarisabilities and the far atoms' potentials.", "lab_check_and_known_error": "This kind missed its lab check for levels, sites and ionisation energies, and passed it for the type of doping. The levels were measured by tunnelling in Mo and W dichalcogenides on substrates, while these sheets are free, and are themselves uncertain by 0.1 to 0.35 eV. With spin–orbit shifts added, HSE06's one-electron levels missed 21 measured depths by 0.30 eV on average (14% of the gap, against a mark of 10%), mostly by being shallower, and ordered 87% of clearly different pairs rightly. Its charge transition levels missed 12 by 0.29 eV (15%), the screened hybrid's by 0.27 (14%), and both ordered only 55% rightly. HSE06 had the measured type of doping in 24 of 26 cases, and the site, shape or spin in 10 of 14, some of them measured on thicker crystals, and two hosts' ionisation energies missed by 3% on average. Before doubtful measurements were set aside those were 25 of 29, 10 of 15 and, for three hosts, 6%. No formation energy was checked against a measurement. In r²SCAN+rVV10, and mostly in Mo and W dichalcogenides, a cell about twice as large moved formation energies and levels by 0.02 eV on average (under 1% of the mean energy or gap), though a shallow carrier's can move by 0.2. In that functional VASP repeated 49 formation energies to 0.02 eV on average (0.7% of their mean size), and 99 levels to under 0.01 eV (0.3% of the gap). In 59 cases from across this kind, a search with three times the starts found an HSE06 state that was over 0.1 eV lower (4% of a typical gap) at 10 of 195 charges, by up to 0.85 eV, though at none in a Mo or W dichalcogenide.", "definitions": "A defect counts as named while its guests stay near their sites and no other atom leaves its own by most of a bond. Other defects of the same atoms, such as swaps, weren't searched in full. Charge transition levels are thermodynamic, between the lowest shapes and spins found at each charge, and include the weakly screened energy of charging a sheet in vacuum. Of the band gaps, only the screened hybrid's and G₀W₀'s have that energy too, so a level just beyond another method's edge (a negative depth) can be inside a free sheet's gap. The screened hybrid's depths can be a few tenths of an eV too large, as its gap is mostly wider than G₀W₀'s and lacks spin–orbit coupling. A substrate or a dielectric would narrow the gap, and make donors and acceptors shallower. A carrier spreads over the cell if its mean weight on the outer half of the atoms is over 60% of that on all. A charge that is only such a carrier isn't counted, and a method that doesn't hold a charge has no value for its levels. A defect that is positive at mid-gap acts as a donor, and one that is negative as an acceptor, while a neutral one may still be a deep trap. There two charges are given where a level lies within 0.1 eV, and a neutral defect's spread carrier counts as given up. The screening length is 2π times the in-plane polarisability. One-electron levels are Kohn–Sham eigenvalues above that method's valence band, aligned by the far atoms with no charge correction. They're among the ten bands on either side of the last filled one, less those that spread over the cell. Without spin or spin–orbit coupling each holds two electrons. HSE06's solid reservoirs have r²SCAN+rVV10's cells, which are scaled to its own minimum unless they hold layers, chains or molecules. In a limit that is rich in one of the host's elements, the monolayer sets the other's, and no further compound is considered. A method in which the monolayer is unstable against its elements has no such limits. Heights count from the bent sheet, and nearest atoms are in Å from the defect's middle, with z along the normal. Moments are Hirshfeld's. A small v is a vacancy.", "notes": ["At the charge +2, r²SCAN+rVV10 didn't hold a further hole at the defect.", "At the charge -2, r²SCAN+rVV10 didn't hold a further electron at the defect."], "host_values": {"lattice_constants_Å": {"HSE06": [3.566], "r²SCAN+rVV10": [3.562], "rev-vdW-DF2": [3.593]}, "bonds_in_HSE06_Å": {"As–As": [2.47]}, "band_gap_eV": {"HSE06": 2.27, "screened hybrid": 3.08, "r²SCAN+rVV10": 1.92, "rev-vdW-DF2": 1.56, "r²SCAN+rVV10 with spin–orbit coupling": 1.8, "G₀W₀ from r²SCAN, on HSE06's structure": 3.05}, "valence_band_from_the_vacuum_eV": {"HSE06": -5.86, "screened hybrid": -6.29, "r²SCAN+rVV10": -5.67, "rev-vdW-DF2": -5.49, "r²SCAN+rVV10 with spin–orbit coupling": -5.54}, "static_screening_length_in_r²SCAN+rVV10_Å": 25.6}, "formation_energy_when_neutral_eV": {"from diamond-structure Si and solid As (R-3m)": {"HSE06": 1.13, "r²SCAN+rVV10": 1.08, "rev-vdW-DF2": 1.07}, "with As from the monolayer itself": {"HSE06": 1.1, "r²SCAN+rVV10": 1.17, "rev-vdW-DF2": 1.19}}, "charge_with_the_Fermi_level_at_mid_gap": {"HSE06": "0", "screened hybrid": "0", "r²SCAN+rVV10": "0", "rev-vdW-DF2": "0"}, "charges_stable_within_the_gap": {"HSE06": [1, 0, -1], "screened hybrid": [1, 0, -1]}, "charge_transition_levels": [{"transition": "(+1/0)", "from_the_vacuum_eV": {"HSE06": -5.66, "screened hybrid": -5.76, "r²SCAN+rVV10": -5.7, "rev-vdW-DF2": -5.58, "r²SCAN+rVV10 with spin–orbit coupling": -5.7}, "above_the_valence_band_eV": {"HSE06": 0.2, "screened hybrid": 0.54, "r²SCAN+rVV10": -0.03, "rev-vdW-DF2": -0.09, "r²SCAN+rVV10 with spin–orbit coupling": -0.15}, "below_the_conduction_band_eV": {"HSE06": 2.08, "screened hybrid": 2.55, "r²SCAN+rVV10": 1.95, "rev-vdW-DF2": 1.66, "r²SCAN+rVV10 with spin–orbit coupling": 1.95}}, {"transition": "(0/-1)", "from_the_vacuum_eV": {"HSE06": -4.17, "screened hybrid": -4.17, "r²SCAN+rVV10": -4.17, "rev-vdW-DF2": -4.31, "r²SCAN+rVV10 with spin–orbit coupling": -4.17}, "above_the_valence_band_eV": {"HSE06": 1.69, "screened hybrid": 2.13, "r²SCAN+rVV10": 1.5, "rev-vdW-DF2": 1.18, "r²SCAN+rVV10 with spin–orbit coupling": 1.37}, "below_the_conduction_band_eV": {"HSE06": 0.59, "screened hybrid": 0.96, "r²SCAN+rVV10": 0.42, "rev-vdW-DF2": 0.39, "r²SCAN+rVV10 with spin–orbit coupling": 0.42}}], "agreement_of_the_methods": "HSE06, r²SCAN+rVV10 and rev-vdW-DF2 agree on the sign of the formation energy from the elements, and span 0.06 eV, or 5% of the largest. HSE06, screened hybrid, r²SCAN+rVV10 and rev-vdW-DF2 agree on its charge at mid-gap. From the vacuum, the 4 functionals' (+1/0) levels span 0.18 eV, or 8% of HSE06's gap. From the vacuum, the 4 functionals' (0/-1) levels span 0.14 eV, or 6% of HSE06's gap.", "states": [{"charge": 1, "method": "HSE06", "net_spin_μB": 0, "structure": "One Si lies 1.00 Å inwards from a site of As, with 3 As at 2.32 Å. The sheet bends by 0.3 Å across the cell.", "Bader_charges_e": ["Si +0.97"], "one_electron_levels_in_the_gap_eV": {"HSE06": ["1.07: empty, 59% on As, 41% on Si"], "r²SCAN+rVV10 with spin–orbit coupling": ["0.55 (×2): empty"]}, "charge_correction_eV": 0.73, "nearest_atoms": ["Si 0.00 0.00 -0.59", "As -1.96 -1.13 -1.07", "As 1.96 -1.13 -1.06", "As 0.00 2.27 -1.06", "As 3.56 0.04 0.42", "As 1.81 3.07 0.43", "As -3.56 0.03 0.41", "As -1.81 3.06 0.42", "As 1.75 -3.11 0.41", "As -1.75 -3.10 0.40"]}, {"charge": 0, "method": "HSE06", "net_spin_μB": 1, "structure": "One Si lies 0.54 Å inwards from a site of As, with 3 As at 2.38 Å. The sheet bends by 0.2 Å across the cell.", "largest_moments_μB": ["Si 0.52", "As 0.10", "As 0.10", "As 0.10"], "Bader_charges_e": ["Si +0.81"], "one_electron_levels_in_the_gap_eV": {"HSE06": ["0.21: up, filled, 62% on As, 38% on Si", "1.70: down, empty, 60% on As, 40% on Si"], "r²SCAN+rVV10 with spin–orbit coupling": ["0.08: filled", "1.24: empty"]}, "nearest_atoms": ["Si 0.00 0.00 -0.05", "As 1.89 -1.09 -0.99", "As -1.89 -1.09 -0.99", "As 0.00 2.19 -0.99", "As 1.77 -3.07 0.49", "As 3.54 0.00 0.49", "As -3.54 0.00 0.49", "As -1.77 -3.07 0.49", "As -1.77 3.06 0.49", "As 1.77 3.06 0.49"]}, {"charge": -1, "method": "HSE06", "net_spin_μB": 0, "structure": "One Si lies on a site of As, with 3 As at 2.47 Å.", "Bader_charges_e": ["Si +0.56"], "one_electron_levels_in_the_gap_eV": {"HSE06": ["0.77: filled, 55% on As, 45% on Si"], "r²SCAN+rVV10 with spin–orbit coupling": ["0.02 (×2): filled", "0.69 (×2): filled"]}, "charge_correction_eV": 0.74, "nearest_atoms": ["Si 0.00 0.00 0.63", "As -1.76 -1.02 -0.77", "As 1.76 -1.02 -0.77", "As 0.00 2.03 -0.77", "As 1.78 -3.04 0.63", "As 3.53 -0.02 0.62", "As -1.75 3.07 0.63", "As 1.75 3.07 0.63", "As -3.53 -0.02 0.63", "As -1.78 -3.04 0.63"]}], "lowest_neutral_shapes_of_the_search": [{"method": "r²SCAN+rVV10, roughly, in the small cell", "above_the_lowest_eV": 0.0, "net_spin_μB": 1, "structure": "One Si lies 0.45 Å inwards from a site of As, with 3 As at 2.37 Å."}, {"method": "r²SCAN+rVV10, roughly, in the small cell", "above_the_lowest_eV": 1.35, "net_spin_μB": 1, "structure": "One As lies 1.16 Å outwards and 0.55 Å sideways from a site of As, with 1 Si at 2.35 Å and 1 As at 2.46 Å. From it, that site's other neighbours are 1 As at 3.61 Å. One Si lies 0.91 Å inwards and 0.76 Å sideways from a site of As, with 4 As at 2.35, 2.44, 2.51 and 2.65 Å. Those two sites are 2.48 Å apart. The sheet bends by 0.2 Å across the cell."}], "run_times": ["r²SCAN+rVV10 single point in our DFT code (32 atoms): 14 s on 4 vCPUs (AMD EPYC).", "r²SCAN+rVV10 rough relaxations of the search, up to eight in turn, in our DFT code, 15 runs (32 atoms): 47 to 1,242 s each on 4 vCPUs (AMD EPYC 9755).", "relaxations with a learned potential, and not DFT (32 atoms): 4 s on one shared H100.", "r²SCAN+rVV10 single point in our DFT code, 5 runs (72 atoms): 25 to 110 s each on 16 vCPUs (AMD EPYC, AMD EPYC 9755, Intel Xeon).", "r²SCAN+rVV10 relaxation in our DFT code, 6 runs (72 atoms): 94 to 210 s each on 16 vCPUs (AMD EPYC 9755, Intel Xeon 6975P-C).", "HSE06 single point in our DFT code (72 atoms): 18 s on one H200.", "HSE06 relaxation in our DFT code, 5 runs (72 atoms): 13 to 17 s each on one H100.", "HSE06 search for a lower electronic state in our DFT code, 3 runs (72 atoms): 22 to 57 s each on one H100.", "r²SCAN+rVV10 search for a lower electronic state in our DFT code, 3 runs (72 atoms): 166 to 232 s each on 16 vCPUs (AMD EPYC 9755).", "screened hybrid single point in our DFT code (72 atoms): 23 s on one H200.", "screened hybrid single point with a search for a lower electronic state in our DFT code, 3 runs (72 atoms): 33 to 61 s each on one H100.", "rev-vdW-DF2 single point in our DFT code (72 atoms): 17 s on 16 vCPUs (AMD EPYC).", "rev-vdW-DF2 relaxation with a search for a lower electronic state in our DFT code, 3 runs (72 atoms): 53 to 153 s each on 16 vCPUs (AMD EPYC 9755, Intel Xeon Platinum 8488C).", "r²SCAN+rVV10 spin–orbit single point in our DFT code (72 atoms): 10 s on one H200.", "r²SCAN+rVV10 spin–orbit single point with a search for a lower electronic state in our DFT code, 3 runs (72 atoms): 11 to 28 s each on one H100."]}